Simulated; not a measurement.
{"material": "Pb(111) on Ta₂Si(112) (CuAl₂ structure)", "family": "metal films on silicides and a germanide", "design": {"metal": "Pb(111)", "substrate": "Ta2Si(112)"}, "interface": "Pb(111) on Ta₂Si(112) (CuAl₂ structure)", "metal_structure": "fcc", "model": "A clean film on a clean face, at 0 K. It is strained to a common cell with at least six of its atoms to a layer, and never to a smaller one or a multiple of that, even where the two lattices match, so it usually meets the face at many different sites. The work of adhesion is the work to part them, or twice the metal's surface energy if that is less. The contact angle follows from it by the Young–Dupré equation.", "method": "r²SCAN+rVV10 with PAW at 450 eV, in the DFT code. The learned potential PET-MAD searched for the face's reconstruction and the film's placing, and DFT relaxed the lowest that it found, with the ceramic's lower half held and the film's outer layers rigid. There is no dipole correction. Each material's crystal and surface energy, and an insulator's band edges, were calculated once beforehand, and aren't among this design's timed runs.", "check_against_measurements": {"summary": "No measurement of wetting was found for these crystals, so the values are unchecked. On insulating oxides and halides, the same method's changes were 0.73 J/m² off, against 0.84 for predicting none.", "properties": {}}, "known_limit": "The work to part is the strained film's, while the metal's surface energy is the unstrained one. The contact angle, the cap on the work of adhesion and any interface energy therefore mix the two, and may be biased where the strain changes the film's area by over 5%, as it does in this cell. The size of that bias wasn't calculated.", "work_of_adhesion_J_per_m2": 0.93, "work_to_part_J_per_m2": 1.98, "work_to_part_before_sides_relax_J_per_m2": 2.45, "work_to_part_by_PET_MAD_J_per_m2": 1.84, "given_back_as_sides_relax_J_per_m2": {"film": 0.27, "ceramic": 0.21}, "contact_angle_degrees": 0, "metal_surface_energy_J_per_m2": 0.47, "ceramic_surface_energy_mean_of_both_faces_J_per_m2": 2.95, "first_layer_above_highest_ceramic_atom_angstrom": 2.08, "first_layer_to_nearest_ceramic_atom": {"Pb–Ta": {"least_angstrom": 3.04, "mean_angstrom": 3.12, "film_atoms": 9, "film_atoms_near_the_least": 9, "near_means_within_angstrom": 0.35}, "Pb–Si": {"least_angstrom": 2.84, "mean_angstrom": 3.26, "film_atoms": 9, "film_atoms_near_the_least": 5, "near_means_within_angstrom": 0.35}}, "in_the_top_angstrom_of_a_cell_of_the_bare_face": "4 Ta and 2 Si", "area_angstrom2": 87.5, "film_principal_strains": [-0.0431, -0.0439], "angle_as_laid_between_film_shortest_in_plane_bond_and_face_shortest_repeat_degrees": 0.0, "k_mesh": [3, 3, 1], "crystals": ["Ta₂Si is indexed in I4/mcm, with a = 6.153 Å, c = 5.041 Å, as DFT relaxed it. It started from the Materials Project's entry mp-2783, which PET-MAD relaxed first."], "structure_relaxed_by_PET_MAD": {"cell_angstrom": [[-8.702, 5.028, 0.0], [-8.702, -5.028, 0.0], [0.0, 0.0, 29.748]], "elements": ["Ta", "Ta", "Ta", "Ta", "Ta", "Ta", "Si", "Si", "Si", "Si", "Ta", "Ta", "Ta", "Ta", "Si", "Si", "Ta", "Ta", "Ta", "Ta", "Si", "Si", "Ta", "Ta", "Ta", "Ta", "Ta", "Ta", "Si", "Si", "Si", "Si", "Ta", "Ta", "Ta", "Ta", "Ta", "Ta", "Si", "Si", "Ta", "Ta", "Ta", "Ta", "Si", "Si", "Ta", "Ta", "Pb", "Pb", "Pb", "Pb", "Pb", "Pb", "Pb", "Pb", "Pb", "Pb", "Pb", "Pb", "Pb", "Pb", "Pb", "Pb", "Pb", "Pb", "Pb", "Pb", "Pb", "Pb", "Pb", "Pb", "Pb", "Pb", "Pb", "Pb", "Pb", "Pb", "Pb", "Pb", "Pb", "Pb", "Pb", "Pb"], "positions_angstrom": [[-6.525, 0.607, 5.5], [-15.227, 0.607, 5.5], [-9.463, -0.516, 5.949], [-9.463, 4.512, 5.949], [-12.288, -0.515, 5.953], [-3.586, -0.515, 5.953], [-4.317, 1.955, 5.599], [-13.018, 1.955, 5.599], [-8.735, -3.074, 5.601], [-8.735, 1.954, 5.601], [-6.526, 3.147, 6.502], [-6.526, -1.881, 6.502], [-10.878, -3.156, 7.152], [-10.878, 1.872, 7.152], [-8.704, -1.888, 7.974], [-8.704, 3.14, 7.974], [-5.096, 0.658, 7.954], [-13.798, 0.658, 7.954], [-7.957, 0.658, 7.955], [-7.957, -4.37, 7.955], [-13.05, -1.888, 7.974], [-4.348, -1.888, 7.974], [-10.877, -0.586, 8.684], [-2.175, -0.586, 8.684], [-6.526, 3.065, 9.466], [-6.526, -1.96, 9.454], [-9.491, -3.162, 10.113], [-9.482, 1.858, 10.135], [-13.067, -0.644, 10.148], [-4.38, -0.63, 10.143], [-8.675, -0.629, 10.14], [-8.689, 4.384, 10.147], [-3.574, 1.858, 10.133], [-12.266, 1.866, 10.114], [-6.526, 0.675, 10.982], [-15.228, 0.659, 10.922], [-10.854, -0.715, 11.559], [-2.194, -0.714, 11.56], [-8.741, -4.446, 12.31], [-8.707, 0.551, 12.427], [-13.791, -1.961, 12.316], [-5.094, -1.968, 12.28], [-7.97, 3.071, 12.322], [-7.964, -1.965, 12.275], [-4.346, 0.548, 12.428], [-13.016, 0.578, 12.31], [-10.903, -3.142, 12.833], [-10.859, 1.885, 12.833], [-23.927, -0.619, 14.669], [-21.181, 1.206, 15.434], [-26.647, -2.321, 15.241], [-21.209, -2.319, 15.232], [-18.496, -0.675, 14.659], [-23.934, -4.135, 14.227], [-26.665, 1.216, 15.424], [-23.92, 2.784, 15.027], [-29.362, -0.679, 14.653], [-26.928, -0.55, 18.417], [-23.982, 1.103, 18.58], [-29.775, -2.221, 18.387], [-23.99, -2.121, 17.707], [-21.055, -0.548, 18.424], [-26.746, -3.9, 18.217], [-29.929, 1.143, 18.172], [-26.89, 2.809, 18.39], [-32.677, -0.671, 17.791], [-28.922, -0.476, 21.388], [-26.021, 1.2, 21.388], [-23.121, 2.877, 21.388], [-26.021, -2.152, 21.388], [-23.121, -0.476, 21.388], [-20.22, 1.2, 21.388], [-23.121, -3.828, 21.388], [-20.22, -2.152, 21.388], [-17.32, -0.476, 21.388], [-25.054, -0.476, 24.248], [-22.154, 1.2, 24.248], [-27.955, -2.152, 24.248], [-22.154, -2.152, 24.248], [-19.253, -0.476, 24.248], [-25.054, -3.828, 24.248], [-27.955, 1.2, 24.248], [-25.054, 2.876, 24.248], [-30.856, -0.476, 24.248]]}, "structure_relaxed_by_DFT": {"cell_angstrom": [[-8.702, 5.028, 0.0], [-8.702, -5.028, 0.0], [0.0, 0.0, 29.748]], "elements": ["Ta", "Ta", "Ta", "Ta", "Ta", "Ta", "Si", "Si", "Si", "Si", "Ta", "Ta", "Ta", "Ta", "Si", "Si", "Ta", "Ta", "Ta", "Ta", "Si", "Si", "Ta", "Ta", "Ta", "Ta", "Ta", "Ta", "Si", "Si", "Si", "Si", "Ta", "Ta", "Ta", "Ta", "Ta", "Ta", "Si", "Si", "Ta", "Ta", "Ta", "Ta", "Si", "Si", "Ta", "Ta", "Pb", "Pb", "Pb", "Pb", "Pb", "Pb", "Pb", "Pb", "Pb", "Pb", "Pb", "Pb", "Pb", "Pb", "Pb", "Pb", "Pb", "Pb", "Pb", "Pb", "Pb", "Pb", "Pb", "Pb", "Pb", "Pb", "Pb", "Pb", "Pb", "Pb", "Pb", "Pb", "Pb", "Pb", "Pb", "Pb"], "positions_angstrom": [[-6.525, 0.607, 5.5], [-15.227, 0.607, 5.5], [-9.463, -0.516, 5.949], [-9.463, 4.512, 5.949], [-12.288, -0.515, 5.953], [-3.586, -0.515, 5.953], [-4.317, 1.955, 5.599], [-13.018, 1.955, 5.599], [-8.735, -3.074, 5.601], [-8.735, 1.954, 5.601], [-6.526, 3.147, 6.502], [-6.526, -1.881, 6.502], [-10.878, -3.156, 7.152], [-10.878, 1.872, 7.152], [-8.704, -1.888, 7.974], [-8.704, 3.14, 7.974], [-5.096, 0.658, 7.954], [-13.798, 0.658, 7.954], [-7.957, 0.658, 7.955], [-7.957, -4.37, 7.955], [-13.05, -1.888, 7.974], [-4.348, -1.888, 7.974], [-10.877, -0.586, 8.684], [-2.175, -0.586, 8.684], [-6.527, 3.097, 9.472], [-6.527, -1.914, 9.466], [-9.468, -3.144, 10.125], [-9.461, 1.876, 10.146], [-13.064, -0.619, 10.16], [-4.374, -0.6, 10.163], [-8.681, -0.602, 10.164], [-8.693, 4.408, 10.162], [-3.593, 1.877, 10.147], [-12.288, 1.886, 10.126], [-6.528, 0.687, 10.973], [-15.23, 0.666, 10.911], [-10.863, -0.654, 11.569], [-2.196, -0.655, 11.569], [-8.737, -4.406, 12.324], [-8.726, 0.598, 12.438], [-13.804, -1.905, 12.32], [-5.064, -1.914, 12.307], [-7.963, 3.12, 12.325], [-7.994, -1.917, 12.307], [-4.333, 0.602, 12.442], [-13.022, 0.624, 12.324], [-10.884, -3.084, 12.87], [-10.873, 1.944, 12.869], [-23.926, -0.591, 14.628], [-21.127, 1.154, 15.437], [-26.619, -2.288, 15.279], [-21.24, -2.294, 15.285], [-18.485, -0.681, 14.621], [-23.927, -4.2, 14.219], [-26.706, 1.156, 15.429], [-23.919, 2.638, 15.001], [-29.375, -0.675, 14.617], [-26.934, -0.538, 18.402], [-24.01, 1.1, 18.448], [-29.819, -2.21, 18.317], [-24.009, -2.179, 17.643], [-21.121, -0.553, 18.398], [-26.839, -3.873, 18.139], [-29.906, 1.134, 18.143], [-26.897, 2.841, 18.312], [-32.711, -0.594, 17.678], [-28.885, -0.511, 21.24], [-25.984, 1.165, 21.24], [-23.084, 2.841, 21.24], [-25.984, -2.188, 21.24], [-23.084, -0.511, 21.24], [-20.183, 1.165, 21.24], [-23.084, -3.864, 21.24], [-20.183, -2.188, 21.24], [-17.283, -0.511, 21.24], [-25.018, -0.511, 24.1], [-22.117, 1.165, 24.1], [-27.918, -2.188, 24.1], [-22.117, -2.188, 24.1], [-19.216, -0.511, 24.1], [-25.018, -3.864, 24.1], [-27.918, 1.165, 24.1], [-25.018, 2.841, 24.1], [-30.819, -0.511, 24.1]]}, "work_of_adhesion_is_capped": "The calculated work to part is larger than the metal's own work of cohesion, so the work of adhesion is the latter. The work to part is the interface's, and a margin of under about 0.1 J/m² doesn't settle which would break first.", "notes_on_the_results": {"warnings": ["The ceramic's top, from which the height is taken, is at its highest Ta, and 0.23 Å above the bare face's. Of the atoms in its outer 1 Å, 6 of 6 Ta have risen by 0.13 to 0.23 Å and 2 of 4 Si have sunk by 0.21 Å. The rest have kept their heights within 0.1 Å.", "In every placing that PET-MAD tried, some atom left its layer, so this interface is not abrupt."]}, "run_times": ["search of a film's placings with PET-MAD (84 atoms): 69 s on 16 vCPUs (AMD EPYC).", "r²SCAN+rVV10 relaxation of a slab, 5 runs (36 to 84 atoms): 51 to 332 s each on 16 vCPUs (AMD EPYC, Intel Xeon)."]}